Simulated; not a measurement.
{"formula": "KGdPdO3", "space_group": "C2/m", "property": "surface energy and band edges", "of": {"face": "(2 0 -1)", "termination": "O, with K at 1.07 Å beneath it as cut"}, "method": {"name": "r²SCAN on a slab, with HSE06 for the band edges that are marked so", "program": "dft", "known_error": "Magnets with a gap are untested, and on ten faces of other crystals ionisation energies were on average 0.8 eV too low in r²SCAN and 0.4 eV off in HSE06, and up to 1.7 and 1.1 too low."}, "notes": ["The slab was started in the crystal's magnetic order, and no other was tried at the face.", "The band edges are the crystal's own, and leave out the face's states in the gap.", "The moments are sizes, for each element's outermost atoms, however deep those lie. Each is within a sphere whose radius is about 0.4 of its atom's shortest bond, so a change in that bond at the face changes the value by that alone.", "The cut breaks 18.0 K–O (2.85 to 2.92 Å) and 6.0 Gd–O (2.27 Å) bonds per nm², for the two new faces together.", "The slab's atoms weren't shaken in DFT, so any distortion that orders the orbitals at the face may have been missed. In our tests with a U on six faces whose ions have a choice of orbitals, shaking lowered two surface energies, by 12 and 23%.", "The slab is bare and stoichiometric. A learned potential (PET-OMat, with Tb for Gd) chose its cut and starting positions, from which r²SCAN relaxed it, with its middle held. A reconstruction may have been missed.", "The remaining notes are on the crystal's structure and ground state.", "r²SCAN can choose the wrong magnetic order, or give one to a crystal that really has none."], "structure": {"cell": {"a": 13.033, "b": 3.908, "c": 7.337, "beta": 104.48}, "sites": [["K", "4i", 0.1436, 0, 0.0635], ["Gd", "4i", 0.15, 0, 0.5768], ["Pd", "4i", 0.4929, 0, 0.7245], ["O", "4i", 0.0064, 0, 0.3115], ["O", "4i", 0.3293, 0, 0.6319], ["O", "4i", 0.3471, 0, 0.2268]], "relaxed_in": "r²SCAN", "starting_structure": "a measured one from the Crystallography Open Database", "slab": {"atoms": 36, "thickness_A": 16.3, "surface_cell": {"a": 3.91, "b": 8.73, "gamma": 77.1}}}, "values": {"surface_energy_J_per_m2": 0.98, "ionisation_energy_eV": 4.49, "electron_affinity_eV": 3.5, "ionisation_energy_hse06_eV": 5.31, "electron_affinity_hse06_eV": 2.88, "gap_at_face_eV": 0.85, "filled_surface_states_above_valence_top_eV": 0.13, "tensile_surface_stress_averaged_over_directions_N_per_m": 0.1, "outer_atoms_move_out_from_slab_middle_A": {"O": -0.28}, "moment_within_spheres_of_topmost_atoms_μB": {"Gd": 6.83}, "their_moment_within_spheres_in_the_crystal_μB": {"Gd": 6.85}}, "ground_state": {"method": "r²SCAN", "program": "dft", "energy_above_hull_meV_per_atom": 6, "magnetic_order": "antiferromagnetic"}, "notes_on_the_results": {"notes": ["The remaining notes are on the crystal's structure and ground state.", "At its size, the gap in r²SCAN is typically 20 to 40% too narrow, by our tests, and can be under half the real one."]}, "run_times": {"this_property": ["The learned potential PET-OMat, first guess at the structure, which DFT may not use (12 atoms): 11 s on 4 vCPUs (Intel Xeon).", "The learned potential PET-OMat, screening and relaxations of candidate slabs, 3 runs (at most 96 atoms): from 49 s (1 face) to 6.9 min (13 faces) on 16 vCPUs (AMD EPYC), summing to 8.9 min.", "r²SCAN relaxation in a fixed cell, 6 runs (spin-polarised, cell with vacuum): from 50 s (24 atoms, 10 k-points, 5 steps) to 2.9 min (36 atoms, 18 k-points, 4 steps) on 16 vCPUs (Intel Xeon), summing to 9.2 min.", "r²SCAN single point, 7 runs (spin-polarised): from 35 s (24 atoms, 18 k-points, cell with vacuum) to 2.9 min (36 atoms, 32 k-points, cell with vacuum) on 16 vCPUs (Intel Xeon), summing to 8.6 min.", "r²SCAN single point, 5 runs (spin-polarised): from 37 s (12 atoms, 72 k-points) to 78 s (24 atoms, 10 k-points, cell with vacuum) on 4 vCPUs (Intel Xeon), summing to 4.7 min.", "r²SCAN single point with band energies, 3 runs (36 atoms, spin-polarised, cell with vacuum): from 89 s (18 k-points, bands at 26 k-points) to 6.1 min (32 k-points, bands at 32 k-points) on 16 vCPUs (Intel Xeon), summing to 10 min.", "r²SCAN single point with band energies (12 atoms, 36 k-points, bands at 1 k-point, spin-polarised): 25 s on 4 vCPUs (Intel Xeon).", "HSE06 single point, 4 runs (spin-polarised): from 39 s (12 atoms, 36 k-points) to 2.5 min (24 atoms, 8 k-points, cell with vacuum) on 16 vCPUs (Intel Xeon), summing to 7.4 min.", "Together these used 12 vCPU-hours.", "These runs were for 3 cuts of its faces together."]}}